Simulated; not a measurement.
{"formula": "TbPO4", "space_group": "I4_1/amd", "property": "the electronic and static permittivities, Born charges and optical vibrations at Γ", "method": {"name": "the dielectric response, starting from the crystal as relaxed in r²SCAN+D4", "program": "our DFT code", "run_in": "r²SCAN+D4", "as_run": ["Our DFT code calculated the response to a field by perturbation theory in r²SCAN, and the vibrations at Γ from displacements in r²SCAN+D4, for the relaxed crystal."], "by_quantity": ["birefringence: r²SCAN, of the electrons alone, at long wavelengths; in size", "electronic permittivity: r²SCAN", "refractive index: r²SCAN, of the electrons alone, at long wavelengths"], "in_general": "Perturbation theory gives the electronic permittivity and, except in most magnets, the Born charges. Where it can't take the ground state's functional, another stands in. Harmonic vibrations give the ions' part. Against measurements, r²SCAN's electronic permittivity was typically 5% off (HSE06's 2%), at worst 31% high or 66% low, and the top frequency 3%. Across 120 crystals, r²SCAN's static permittivity was typically 4% off below 20, and 21% above. Our DFT code gives the electrons' response and force constants. A repeat uses VASP. Our own scripts take slopes where runs give only forces or Berry phases, impose symmetry and sum rules, find the modes, and apply Gonze and Lee's formulas.", "caveats": ["Our PAW files hold the 4f electrons of Tb in the core, as those of a trivalent ion, so its 4f moments and levels are left out unless a method treats that shell by name."]}, "notes": ["Our DFT code calculated the response to a field by perturbation theory in r²SCAN, and the vibrations at Γ from displacements in r²SCAN+D4, for the relaxed crystal."], "structure": {"origin_choice": 2, "cell": {"a": 6.904, "c": 6.035}, "sites": [["Tb", "4a", 0, 0.75, 0.125], ["P", "4b", 0, 0.25, 0.375], ["O", "16h", 0, 0.0753, 0.2164]], "relaxed_in": "r²SCAN+D4", "starting_structure": "a measured one from the Crystallography Open Database"}, "values": {"electronic_permittivity": "3.14 (in r²SCAN)", "static_permittivity": 8.3, "refractive_index": "1.772 (in r²SCAN)", "birefringence": "0.099 (in r²SCAN)", "lowest_optical_vibration_at_Γ_in_cm⁻¹": 111, "highest_vibration_at_Γ_without_the_longitudinal_shift_in_cm⁻¹": 1062, "highest_vibration_at_Γ_with_the_longitudinal_shift_in_cm⁻¹": 1189}, "notes_on_the_results": {"notes": ["Electronic permittivity ε∞, with the ions held: 3.02 in the plane of a and b and 3.38 along c, with a mean of 3.14. Well below the gap and above the vibrations, the mean gives a refractive index of 1.772, and the birefringence is 0.099, with the higher index for a field along c.", "Born charges in e, as means over directions: Tb +3.96, P +3.75 (principal values +3.41, +3.41 and +4.44), O −1.93 (principal values −2.93, −1.81 and −1.04).", "Static permittivity, with the ions free and the cell held: 8.00 in the plane of a and b and 9.04 along c, with a mean of 8.34. Of the 5.20 that the ions add to the mean, 2.45 comes from the vibration at 202 cm⁻¹ (kinetic energy 49% O, 35% Tb and 16% P), 1.50 from that at 275 cm⁻¹ (54% O, 36% Tb and 10% P) and 0.52 from that at 994 cm⁻¹ (59% O and 41% P). The polar vibrations' mean frequency, weighted by what each adds and taken over inverse squares, is 250 cm⁻¹.", "Optical vibrations at Γ, without the longitudinal shift, run from 111 to 1062 cm⁻¹, and number 33. The lowest one's kinetic energy is 100% O, and the highest one's 60% O and 40% P. With the field that a long polar wave brings, the highest frequency in any direction is 1189 cm⁻¹, and that vibration's kinetic energy is 53% O and 47% P."]}, "run_times": {"this_calculation": ["Our DFT code, r²SCAN+D4 finite-difference Γ-point phonons with their ground state (12 atoms, 4×4×4 k-mesh): 39 s on 16 vCPUs (AMD EPYC).", "Our DFT code, r²SCAN DFPT permittivity and Born charges with their ground state (12 atoms, 4×4×4 k-mesh): 2.1 min on 4 vCPUs (AMD EPYC).", "Together these used 19 vCPU-minutes."]}}